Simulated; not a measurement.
{"material": "amorphous Al₅₂Lu₂₁Hf₁₈Si₉ oxide", "nominal_atomic_percent": {"Al": 19.73, "Hf": 6.83, "Lu": 7.97, "O": 62.05, "Si": 3.42}, "how_its_cells_were_made": "The learned potential PET-MAD-S 1.6 cooled 6 melts of about 101 atoms (starting temperature 3300 to 4300 K) at 73 to 95 K/ps, with its pressure corrected to DFT's, to 45% of their starting temperature, and then to 300 K in a few ps. VASP, in r²SCAN+rVV10 without spin, then relaxed each glass's atoms and volume at 0 K. Springs kept the hot anions from pairing. So fast a quench leaves more disorder than a real glass has, and the composition may really crystallise or unmix.", "cell": "Number 5 of 6. One cell's values scatter about the glass's.", "atoms_in_the_cell": {"Al": 20, "Hf": 7, "Lu": 8, "O": 62, "Si": 3}, "structure": {"method": "A learned potential's quench, last relaxed in r²SCAN+rVV10 by our DFT code.", "cubic_cell_side_angstrom": 10.628, "positions_angstrom": {"Al": [[8.29, 1.16, 6.73], [10.19, 4.34, 6.52], [6.32, 6.42, 10.26], [0.19, 0.28, 4.64], [9.63, 9.22, 6.91], [1.59, 5.44, 9.89], [8.21, 8.78, 9.95], [1.89, 8.14, 3.34], [1.41, 1.76, 7.38], [2.08, 0.1, 10.24], [4.04, 2.24, 5.75], [5.61, 5.73, 2.21], [0.35, 8.64, 0.54], [0.98, 7.8, 8.64], [2.65, 5.37, 1.89], [7.51, 0.77, 9.22], [9.37, 5.77, 10.3], [4.74, 3.17, 2.8], [1.94, 2.91, 0.41], [1.76, 5.92, 4.75]], "Hf": [[7.43, 3.21, 0.91], [7.84, 6.76, 7.17], [5.99, 10.19, 5.86], [6.6, 3.67, 8.0], [9.95, 2.68, 9.48], [5.15, 8.69, 3.01], [5.18, 5.46, 5.21]], "Lu": [[2.52, 9.45, 6.04], [9.81, 0.6, 1.66], [5.19, 0.73, 0.28], [7.59, 3.24, 4.73], [10.47, 3.59, 2.99], [3.62, 8.13, 0.06], [2.8, 0.39, 2.66], [2.77, 4.74, 7.31]], "O": [[1.33, 1.18, 9.05], [9.41, 9.43, 0.42], [2.51, 6.43, 3.18], [3.18, 8.75, 2.23], [5.96, 4.19, 3.64], [7.17, 1.18, 5.2], [3.74, 10.15, 10.11], [9.54, 5.57, 1.48], [9.53, 0.11, 6.03], [8.66, 7.41, 3.17], [8.79, 8.19, 5.66], [9.48, 9.92, 3.59], [9.36, 5.62, 7.46], [2.83, 2.67, 6.94], [2.97, 1.55, 0.78], [7.12, 5.4, 5.88], [1.12, 10.32, 1.15], [5.31, 3.46, 6.37], [5.49, 6.71, 3.69], [6.9, 10.0, 10.12], [6.1, 8.17, 6.89], [0.43, 7.8, 2.15], [8.04, 2.96, 6.95], [6.3, 2.2, 9.36], [1.54, 9.84, 3.96], [9.05, 1.13, 8.43], [2.53, 3.94, 9.7], [4.38, 9.18, 4.74], [7.96, 7.05, 10.26], [3.29, 4.86, 5.09], [5.71, 2.43, 1.55], [1.83, 7.65, 5.1], [0.62, 8.8, 7.29], [0.06, 4.64, 9.86], [0.34, 1.52, 3.36], [1.97, 6.38, 8.47], [6.94, 9.2, 4.08], [8.44, 2.98, 2.59], [6.66, 5.58, 8.57], [4.39, 0.6, 6.21], [0.23, 2.3, 0.6], [1.35, 0.68, 6.01], [5.11, 7.37, 9.31], [1.07, 5.11, 6.15], [10.55, 7.18, 10.0], [9.64, 3.63, 5.0], [1.61, 8.91, 9.89], [8.64, 8.57, 8.22], [4.46, 6.18, 7.02], [4.21, 4.65, 1.97], [5.02, 10.49, 2.17], [6.97, 0.21, 7.53], [3.56, 8.63, 7.69], [3.86, 2.15, 3.92], [5.41, 7.28, 1.21], [6.55, 5.08, 0.84], [8.37, 1.54, 0.19], [0.12, 5.72, 3.74], [0.15, 3.02, 7.59], [8.37, 4.03, 9.85], [2.42, 6.36, 0.49], [1.68, 3.95, 1.84]], "Si": [[8.5, 8.73, 4.11], [4.78, 7.63, 7.72], [9.99, 6.62, 2.63]]}}, "density": {"method": "The volume that VASP's r²SCAN+rVV10 gave after the learned potential's quench.", "known_error": "It was 4% from the measured density (root mean square) in 45 oxide glasses and dense films.", "g_per_cm3": 5.9}, "thermal_conductivity": {"method": "Calculated by the harmonic theory of Allen and Feldman, in r²SCAN+rVV10 without spin, by our plane-wave PAW DFT code. That relaxed the cell's atoms again at its volume, to 0.003 eV/Å, and found its force constants by perturbation theory, at 500 eV and Γ. They were interpolated to 4×4×4 wavevectors, with the long-ranged forces of the Born charges. A mode's diffusivity sums its couplings to the others by the heat flux, and we gave that sum's delta function a Gaussian's standard deviation of 1.3 meV, which is four spacings of the lower half of the modes. The modes have Bose–Einstein statistics, and the structure is frozen at every temperature. Anharmonicity, the long free paths of sound waves, any electrons' heat and a film's interfaces are left out.", "known_error": "It usually reads low, and it failed its check on films. For about 55 bulk oxide glasses at room temperature, it gave a median 0.8 of the measured value, and 0.65 to 1.1 for eight in ten. About a quarter of those were measured as diffusivities, which we multiplied by our own heat capacities. For 19 oxide and nitride films the median was 0.8 too, but that range was 0.5 to 1.6, and it predicted the changes between one laboratory's films no better than assuming none. In–Zn and In–Ga–Zn oxides read 0.45 to 0.75, and no oxide of Hf or Zr could be checked. Other temperatures are nearly unchecked, and the cold values can be much lower still, as Si₃N₄'s was at 100 K.", "at_300_k_w_per_m_k": 0.843, "along_x_y_and_z_at_300_k_w_per_m_k": [0.726, 0.912, 0.892], "by_temperature_w_per_m_k": {"100 K": 0.365, "150 K": 0.538, "200 K": 0.672, "250 K": 0.77, "300 K": 0.843, "400 K": 0.937, "500 K": 0.992, "600 K": 1.02}}, "dielectric_response": {"method": "Perturbation theory in r²SCAN+rVV10 by our DFT code, on a shifted 2×2×2 mesh, with the ions' part from the harmonic modes at Γ. One soft mode can dominate that part in a cell.", "known_error": "These weren't themselves checked against measurements. In 356 oxide cells both constants were a median 2% above those of a method in VASP, whose static constant erred by about 25% against measured oxides. That one was 1.6 to 1.8 times too high for five of nine films with much La or Zr, and only 0.4 to 0.6 of the four highest measured constants, those of Nb₂O₅, SrTa₂O₆, LaLuO₃ and a bismuth borate.", "electronic_dielectric_constant": 3.28, "static_dielectric_constant": 12.3, "mean_born_charges_e": {"Al": 2.84, "Hf": 4.54, "Lu": 3.57, "O": -2.05, "Si": 3.34}}, "run_times": ["r²SCAN+rVV10 relaxation, perturbation theory with a field and Allen–Feldman sums in our DFT code (100 atoms): 513 s on 16 vCPUs (AMD EPYC)."]}